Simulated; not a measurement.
{"formula": "LaMgCu", "space_group": "P-62m", "property": "relaxed structure and formation energy", "method": {"name": "r²SCAN", "program": "dft", "known_error": "On alloys and other crystals with few anions or none in our tests, it missed measured formation enthalpies by 0.05 eV per atom and volumes by 1.5% on average. Its competing phases and elements may have used any of our builds. Put on one zero, their energies agreed within 0.13 meV per atom in nine of ten, but about one magnetic run in fifty ended in another state."}, "notes": ["A learned potential took the relaxation's first steps, and DFT finished it. No distortion of lower symmetry was looked for, except any that an order of spins or orbitals brings, so the crystal may be unstable against one.", "The hull is built from a list of measured and predicted phases of these elements, in the same method. Most of those were relaxed by a learned potential and then loosely by DFT, which in a few left the potential's cell as it was.", "In our tests the cohesive energies of 22 transition metals missed by 0.4 eV per atom on average, and a compound carries its elements' errors in proportion.", "The states at the Fermi level are averaged over about 0.1 eV.", "A label such as Cu1 counts that element's sites, in the structure's order.", "The formation energy is relative to double hcp La, hcp Mg and fcc Cu.", "Our list of phases has no other structure of this formula, so none was compared.", "The relaxed crystal is itself among the listed phases, one from the Materials Project."], "values": {"formation_energy_eV_per_atom": -0.164, "energy_above_hull_meV_per_atom": 9, "cohesive_energy_eV_per_atom": 3.34, "band_gap_eV": 0.0, "states_at_fermi_level_per_eV_per_atom": 0.9, "unenhanced_sommerfeld_coefficient_mJ_per_K2_per_mol_of_atoms": 2.12, "density_g_per_cm3": 5.25, "volume_Å3_per_atom": 23.89, "magnetic_order": "none", "dimensions_of_bonding": 3, "is_polar": false, "nearest_neighbours_Å": {"Mg–Cu": 2.73, "La–Cu": 3.1}, "neighbours": {"La": "5 Cu (4 at 3.10 and 1 at 3.28 Å) and 6 Mg (2 at 3.40 and 4 at 3.50 Å)", "Mg": "4 Cu (2 at 2.73 and 2 at 3.07 Å, the nearest two 97° apart), 2 Mg at 3.13 Å and 6 La (2 at 3.40 and 4 at 3.50 Å)", "Cu1": "6 Mg at 2.73 Å and 3 La at 3.28 Å", "Cu2": "3 Mg at 3.07 Å and 6 La at 3.10 Å"}, "lowest_mixture_of_other_formulas": [{"formula": "La2MgCu2", "space_group": "P4/mbm", "share_of_atoms": 0.556, "formation_energy_eV_per_atom": -0.175, "structure_is_from": "the Materials Project"}, {"formula": "LaMg2Cu", "space_group": "Cmcm", "share_of_atoms": 0.444, "formation_energy_eV_per_atom": -0.171, "structure_is_from": "OQMD"}], "energy_above_that_mixture_meV_per_atom": 9}, "structure": {"cell": {"a": 7.801, "c": 4.079}, "sites": [["La", "3f", 0.4201, 0, 0], ["Mg", "3g", 0.7683, 0, 0.5], ["Cu", "1a", 0, 0, 0], ["Cu", "2d", "1/3", "2/3", 0.5]], "relaxed_in": "r²SCAN", "before_relaxation": {"source": "a calculated one from the Materials Project", "space_group": "P-62m", "cell": {"a": 7.837, "c": 4.025}, "sites": [["La", "3f", 0.4216, 0, 0], ["Mg", "3g", 0.7673, 0, 0.5], ["Cu", "1a", 0, 0, 0], ["Cu", "2d", "1/3", "2/3", 0.5]]}}, "notes_on_the_results": {"notes": ["No lower state came from starting with parallel or opposed spins."]}, "run_times": {"relaxation_and_ground_state": ["The learned potential PET-MAD, first guess at the structure, which DFT may not use (9 atoms): 13 s on 4 vCPUs (Intel Xeon).", "r²SCAN single point, 10 runs (9 atoms): from 11 s (250 k-points, light settings) to 35 s (225 k-points, spin-polarised, light settings) on 4 vCPUs (AMD EPYC), summing to 3.4 min.", "r²SCAN single point, 4 runs (18 atoms, spin-polarised, light settings): from 17 s (5×5×5 k-mesh) to 38 s (180 k-points) on 16 vCPUs (AMD EPYC), summing to 2.0 min.", "r²SCAN relaxation (9 atoms, 225 k-points, 6 steps): 34 s on 4 vCPUs (AMD EPYC).", "r²SCAN single point with band energies (9 atoms, 250 k-points, bands at 120 k-points): 14 s on 16 vCPUs (AMD EPYC).", "Together these used 52 vCPU-minutes."]}}